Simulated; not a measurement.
{"material": "amorphous SiO₂/largely crystalline HfO₂ with an oxide layer of 50% Ba and 50% Mg, at 10.9×10¹⁴ cations/cm²", "family": "thinner and thicker dipole layers between amorphous silica and largely crystalline hafnia", "design": {"dopant": "Ba", "codopant": "Mg", "share": 50, "cations": 12}, "added_cations_1e14_per_cm2": {"Ba": 5.44, "Mg": 5.44}, "method": "Learned potentials made this structure. NEP89 quenched the two films, and PET-MAD relaxed them, and then, with every mass set to 25 u, melted the middle of the stack at 5000 K, held it at 3200 K for 4.5 ps, cooled it to 1400 K in 9 ps and then to 100 K, and relaxed it. r²SCAN at 500 eV (PAW, Γ point, dipole correction) then relaxed it for up to 12 steps, towards 0.12 eV/Å. Atoms tagged 0 stayed where the potentials put them, and those tagged 2 moved as one body. The undoped stacks' and crystalline oxides' values were calculated beforehand in the DFT code, with the same PAW files. A threshold shift is the vacuum step of a blank, which is the same stack with a layer of HfO₂, less this stack's. The blank's layer has as many cations as this one. What HSE06 adds to the blank is taken from a blank with eight. No cell was tested for whether bonds still join the silica to the hafnia.", "check_against_measurements": "At this dose the method failed its check. With La, Al and Y, mean shifts from the blank were 0.37 V off, where predicting no shift gives 0.29, though the three came out in the measured order. From the stack with no layer, which wasn't the check's zero, they were 0.20 V off. The measured values were interpolated or scaled from other doses, and the other elements and quantities are unchecked at this one. No measured shift was compared for Ba. Measured with Mg alone, in other stacks: −0.2 V (Ritzenthaler et al., ICICDT 2015) and −0.5 V (Sato et al., VLSI Symposium 2008), both at unknown doses.", "limits": "There is no silicon channel, gate metal or fixed charge, and the layer was put at the interface by hand. The potentials have no explicit long-range electrostatics. PET-MAD's energies favour large dipoles more than r²SCAN's do, so it probably exaggerates differences between layers. The slab's free faces can set its gap. The melt's height is fixed by an assumed volume for each oxide, which the added thickness mostly repeats.", "note": "This is one small glass. Its step scatters from glass to glass by 0.6 to 1.2 V, depending on the layer, so only the mean of many is a prediction. A state's shares are as the DFT code divides it among the atoms, and another division would give other shares.", "zero_of_the_shifts": "The blank only adds HfO₂ to HfO₂, which should shift nothing, yet its vacuum step lies 0.41 ± 0.05 V from that of the stack with no layer, for an unknown cause. So the zero of these shifts is unsure by about that much, and those from the blank were mostly more negative than the measured ones.", "threshold_shift_of_all_cells_V": {"mean": -1.386, "standard_error": 0.094, "cells": 127, "mean_from_the_stack_with_no_layer": -0.976}, "r2SCAN": {"vacuum_step_hafnia_less_silica_eV": 0.249, "slab_gap_eV": 3.383, "highest_filled_state_shares": {"O": 0.88, "Si": 0.0, "Hf": 0.01, "Mg": 0.01, "Ba": 0.09}, "lowest_empty_state_shares": {"O": 0.65, "Si": 0.26, "Hf": 0.01, "Mg": 0.03, "Ba": 0.06}, "threshold_shift_V": -2.165, "largest_force_left_eV_per_angstrom": 0.075, "dopants": {"Ba": {"effective_coordination_number": 5.03, "oxygen_bond_angstrom": 2.664, "share_of_its_oxygens_on_Si": 0.54, "share_of_its_oxygens_on_Hf": 0.5}, "Mg": {"effective_coordination_number": 4.68, "oxygen_bond_angstrom": 2.064, "share_of_its_oxygens_on_Si": 0.46, "share_of_its_oxygens_on_Hf": 0.54}}, "Si_O_Si_bridges": 41, "oxygens_on_one_Si": 14, "O_O_bonds": 0}, "structure_from_the_learned_potentials": {"cell_angstrom": [10.5, 10.5, 30.0], "elements": "O Si Si Si O O O Si O O O Si Si O Si O Si Si Si O Si O O Si O O O Si Si O O O O O Si O O Si O O Si O O O O Si O O Si O O O O Si O Si O O O Si Si O O Si O O O O O O O O O O O O O O O Hf O O O Hf O O O Hf O O Hf O Hf O O O O Hf O O O Hf O O Hf O O Hf Hf Hf O O O Hf O Hf O O O O O Hf Hf Hf Hf O O O Hf Hf O O Hf O O O Hf Hf Hf O Hf O O O Mg Ba Mg O O Ba O O Mg O O Ba O Mg O O Ba Mg O Ba O O Mg Ba", "tags": "001111000001101110010001101001100011101001111100110101001111100011011110122121111112121212212111211222211221211221212212121221111222122211212221111111111111111111111111", "positions_angstrom": [[3.377, 3.662, 5.879], [4.443, 4.417, 6.863], [7.238, 6.676, 9.016], [4.648, 3.77, 12.631], [7.563, 6.774, 12.693], [1.278, 5.91, 11.946], [4.053, 10.207, 8.327], [3.452, 9.07, 7.325], [10.32, 10.194, 5.692], [0.429, 7.787, 6.976], [9.6, 4.135, 7.19], [4.633, 7.057, 10.761], [4.668, 10.227, 9.819], [0.727, 4.237, 5.235], [7.814, 0.589, 16.1], [3.607, 0.72, 10.614], [2.256, 8.184, 15.118], [1.226, 7.245, 8.324], [0.24, 4.218, 8.309], [3.241, 4.703, 12.869], [5.361, 7.169, 6.807], [0.87, 9.965, 8.147], [9.397, 2.346, 5.202], [0.91, 7.518, 11.404], [0.926, 1.155, 9.983], [4.699, 8.564, 6.42], [8.12, 2.052, 10.753], [9.644, 3.925, 5.603], [10.428, 0.563, 8.822], [1.836, 7.755, 16.656], [9.017, 0.051, 9.465], [4.219, 6.012, 6.74], [7.773, 5.666, 7.835], [6.551, 6.678, 5.815], [2.259, 1.668, 10.8], [4.788, 3.634, 10.983], [10.06, 3.721, 9.688], [0.819, 9.331, 6.647], [6.361, 10.324, 16.419], [2.749, 7.837, 8.162], [1.814, 3.294, 6.082], [8.311, 7.498, 9.762], [8.776, 10.086, 17.079], [4.443, 6.838, 12.364], [6.026, 4.676, 12.873], [2.79, 6.439, 12.706], [6.019, 4.172, 6.47], [0.948, 5.666, 8.42], [7.744, 0.484, 10.435], [6.185, 0.343, 9.843], [9.992, 1.498, 7.569], [10.215, 8.227, 12.147], [1.41, 1.772, 5.671], [3.737, 4.244, 9.915], [2.364, 9.515, 6.196], [7.235, 5.285, 6.325], [2.388, 7.953, 11.944], [2.409, 3.319, 10.29], [0.77, 7.715, 9.806], [9.049, 3.396, 10.961], [6.988, 5.553, 11.878], [4.112, 3.984, 8.387], [5.928, 7.349, 8.335], [10.37, 1.303, 5.988], [6.15, 6.247, 10.495], [1.886, 1.902, 12.329], [1.483, 3.366, 7.68], [7.764, 10.036, 11.728], [4.711, 8.658, 10.417], [7.988, 4.637, 11.013], [3.631, 5.902, 10.1], [8.346, 4.826, 5.209], [2.146, 0.058, 17.265], [3.514, 5.397, 22.981], [0.013, 0.146, 22.978], [0.026, 1.653, 18.887], [7.013, 7.924, 22.791], [3.615, 7.056, 18.951], [4.636, 2.492, 13.551], [3.546, 8.095, 20.675], [8.677, 6.727, 21.186], [1.544, 3.872, 20.358], [1.729, 1.426, 21.115], [0.014, 3.923, 24.366], [1.806, 6.842, 21.157], [8.762, 2.629, 24.738], [8.709, 1.476, 21.068], [1.763, 1.26, 23.26], [3.538, 1.643, 19.179], [5.263, 7.882, 24.746], [3.514, 3.922, 24.363], [7.982, 0.384, 14.516], [5.265, 1.259, 23.261], [6.788, 4.566, 19.667], [3.74, 9.628, 19.087], [6.74, 1.888, 19.026], [3.512, 2.671, 22.777], [0.396, 9.853, 16.677], [7.212, 7.092, 18.983], [1.767, 5.07, 24.797], [3.513, 0.144, 22.975], [8.763, 6.515, 23.278], [1.763, 2.629, 24.731], [6.955, 9.714, 19.136], [5.327, 5.89, 18.875], [8.764, 10.326, 24.794], [0.014, 5.399, 22.985], [7.093, 8.287, 20.742], [0.012, 9.179, 24.373], [1.893, 0.224, 19.317], [5.329, 6.849, 21.022], [5.264, 2.628, 24.732], [0.006, 2.674, 22.779], [8.658, 5.584, 19.386], [5.264, 5.068, 24.796], [0.108, 8.068, 20.567], [0.004, 7.926, 22.792], [8.761, 7.883, 24.753], [0.146, 1.092, 15.806], [7.012, 2.672, 22.778], [5.319, 9.465, 21.052], [8.763, 1.262, 23.263], [7.194, 2.869, 20.692], [5.266, 6.511, 23.274], [7.015, 3.921, 24.366], [8.91, 9.21, 20.738], [5.297, 1.803, 21.151], [9.034, 3.988, 20.6], [5.305, 0.404, 19.613], [3.514, 9.178, 24.37], [7.016, 5.398, 22.983], [1.765, 10.324, 24.791], [0.026, 2.642, 20.651], [5.262, 10.324, 24.792], [1.761, 7.883, 24.745], [8.765, 5.07, 24.798], [7.096, 8.544, 17.348], [3.337, 2.988, 20.65], [7.014, 9.177, 24.372], [4.126, 4.459, 19.689], [1.764, 6.512, 23.274], [7.014, 0.144, 22.978], [3.511, 7.922, 22.789], [10.268, 6.748, 19.058], [8.408, 8.176, 11.573], [9.973, 5.906, 15.515], [7.033, 3.453, 17.666], [0.236, 9.5, 18.791], [1.819, 9.293, 20.744], [5.72, 6.292, 15.123], [0.922, 9.079, 14.775], [8.87, 4.446, 17.721], [3.588, 8.577, 17.396], [3.683, 8.921, 15.163], [2.412, 6.749, 14.276], [10.124, 0.425, 13.174], [7.937, 7.346, 16.071], [1.326, 3.876, 12.087], [5.627, 4.808, 17.212], [9.954, 3.322, 12.264], [2.512, 2.187, 15.661], [9.936, 2.695, 17.009], [5.342, 7.682, 17.216], [5.575, 10.47, 13.774], [8.006, 2.123, 16.561], [0.882, 3.897, 16.314], [8.934, 0.124, 19.312], [1.823, 5.397, 18.358]]}, "structure_after_r2SCAN": {"cell_angstrom": [10.5, 10.5, 30.0], "elements": "O Si Si Si O O O Si O O O Si Si O Si O Si Si Si O Si O O Si O O O Si Si O O O O O Si O O Si O O Si O O O O Si O O Si O O O O Si O Si O O O Si Si O O Si O O O O O O O O O O O O O O O Hf O O O Hf O O O Hf O O Hf O Hf O O O O Hf O O O Hf O O Hf O O Hf Hf Hf O O O Hf O Hf O O O O O Hf Hf Hf Hf O O O Hf Hf O O Hf O O O Hf Hf Hf O Hf O O O Mg Ba Mg O O Ba O O Mg O O Ba O Mg O O Ba Mg O Ba O O Mg Ba", "tags": "001111000001101110010001101001100011101001111100110101001111100011011110122121111112121212212111211222211221211221212212121221111222122211212221111111111111111111111111", "positions_angstrom": [[3.377, 3.662, 5.879], [4.443, 4.417, 6.863], [7.268, 6.715, 9.004], [4.764, 3.963, 12.622], [7.715, 6.904, 12.599], [1.351, 6.025, 12.06], [4.053, 10.207, 8.327], [3.452, 9.07, 7.325], [10.32, 10.194, 5.692], [0.429, 7.787, 6.976], [9.6, 4.135, 7.19], [4.713, 7.141, 10.707], [4.706, 10.298, 9.802], [0.727, 4.237, 5.235], [8.327, 1.256, 15.969], [3.646, 0.821, 10.542], [2.714, 8.542, 15.002], [1.226, 7.245, 8.324], [0.24, 4.218, 8.309], [3.346, 4.854, 12.87], [5.361, 7.169, 6.807], [0.87, 9.965, 8.147], [9.397, 2.346, 5.202], [0.996, 7.58, 11.406], [0.96, 1.201, 9.954], [4.699, 8.564, 6.42], [8.146, 2.12, 10.765], [9.644, 3.925, 5.603], [10.428, 0.563, 8.822], [2.421, 8.254, 16.581], [9.028, 0.082, 9.481], [4.219, 6.012, 6.74], [7.773, 5.666, 7.835], [6.551, 6.678, 5.815], [2.306, 1.774, 10.74], [4.856, 3.766, 10.98], [10.062, 3.713, 9.662], [0.819, 9.331, 6.647], [6.873, 11.058, 16.405], [2.749, 7.837, 8.162], [1.814, 3.294, 6.082], [8.349, 7.592, 9.676], [9.347, 10.716, 16.845], [4.569, 6.938, 12.304], [6.133, 4.856, 12.867], [2.933, 6.586, 12.7], [6.019, 4.172, 6.47], [0.948, 5.666, 8.42], [7.763, 0.559, 10.448], [6.219, 0.432, 9.818], [9.992, 1.498, 7.569], [10.333, 8.35, 12.142], [1.41, 1.772, 5.671], [3.782, 4.329, 9.91], [2.364, 9.515, 6.196], [7.235, 5.285, 6.325], [2.509, 8.023, 11.813], [2.445, 3.428, 10.266], [0.772, 7.705, 9.806], [9.104, 3.442, 10.972], [7.103, 5.668, 11.846], [4.112, 3.984, 8.387], [5.928, 7.349, 8.335], [10.37, 1.303, 5.988], [6.239, 6.31, 10.461], [2.011, 2.021, 12.278], [1.483, 3.366, 7.68], [7.789, 10.112, 11.732], [4.8, 8.733, 10.364], [8.072, 4.706, 11.004], [3.708, 5.986, 10.047], [8.346, 4.826, 5.209], [2.802, 0.52, 17.054], [4.216, 6.055, 22.775], [0.715, 0.804, 22.772], [0.749, 2.302, 18.671], [7.714, 8.582, 22.585], [4.275, 7.684, 18.766], [4.792, 2.686, 13.534], [4.213, 8.742, 20.482], [9.368, 7.37, 20.971], [2.248, 4.502, 20.19], [2.429, 2.051, 20.898], [0.716, 4.581, 24.161], [2.49, 7.49, 20.941], [9.464, 3.287, 24.532], [9.41, 2.124, 20.851], [2.465, 1.917, 23.055], [4.186, 2.289, 18.912], [5.964, 8.539, 24.54], [4.216, 4.579, 24.158], [8.371, 1.018, 14.383], [5.967, 1.916, 23.055], [7.46, 5.225, 19.513], [4.4, 10.264, 18.917], [7.423, 2.553, 18.826], [4.214, 3.328, 22.572], [0.98, 10.417, 16.52], [7.869, 7.751, 18.755], [2.469, 5.727, 24.592], [4.215, 0.801, 22.769], [9.465, 7.173, 23.072], [2.464, 3.287, 24.526], [7.659, 10.371, 18.966], [5.976, 6.519, 18.738], [9.466, 10.984, 24.589], [0.716, 6.057, 22.779], [7.768, 8.945, 20.548], [0.714, 9.836, 24.168], [2.554, 0.849, 19.121], [6.022, 7.5, 20.807], [5.965, 3.286, 24.527], [0.708, 3.332, 22.574], [9.318, 6.238, 19.196], [5.966, 5.726, 24.59], [0.768, 8.696, 20.376], [0.706, 8.584, 22.586], [9.463, 8.54, 24.547], [0.779, 1.624, 15.624], [7.714, 3.33, 22.572], [6.002, 10.122, 20.846], [9.465, 1.92, 23.058], [7.887, 3.511, 20.49], [5.968, 7.168, 23.068], [7.717, 4.579, 24.16], [9.588, 9.855, 20.592], [5.976, 2.44, 20.923], [9.744, 4.616, 20.339], [5.985, 1.038, 19.385], [4.215, 9.835, 24.164], [7.717, 6.055, 22.777], [2.466, 10.982, 24.586], [0.729, 3.282, 20.457], [5.964, 10.982, 24.587], [2.463, 8.54, 24.539], [9.467, 5.728, 24.593], [7.694, 9.178, 17.161], [4.03, 3.593, 20.444], [7.716, 9.834, 24.166], [4.804, 5.08, 19.507], [2.466, 7.17, 23.069], [7.716, 0.802, 22.772], [4.213, 8.58, 22.584], [10.922, 7.397, 18.835], [8.537, 8.303, 11.492], [10.473, 6.489, 15.424], [7.672, 4.126, 17.483], [0.839, 10.158, 18.615], [2.474, 9.934, 20.536], [6.17, 6.923, 14.956], [1.373, 9.44, 14.678], [9.474, 5.125, 17.508], [4.142, 9.182, 17.241], [4.17, 9.194, 14.85], [2.671, 7.044, 14.25], [10.432, 0.585, 13.112], [8.448, 8.072, 15.756], [1.42, 3.965, 12.194], [6.256, 5.474, 17.041], [10.055, 3.379, 12.234], [3.137, 2.749, 15.729], [10.553, 3.295, 16.833], [5.93, 8.403, 16.986], [5.988, 10.878, 13.797], [8.63, 2.782, 16.379], [1.473, 4.492, 16.153], [9.593, 0.764, 19.175], [2.466, 6.012, 18.192]]}, "run_times": ["melt and quench of 2 cells with the learned potential PET-MAD, 64 runs (168 atoms): 2,081 to 5,093 s each on 4 vCPUs (AMD EPYC, Intel Xeon).", "r²SCAN relaxation, 127 runs (168 atoms): 87 to 958 s each on 16 vCPUs (AMD EPYC, Intel Xeon).", "HSE06 single point, 4 runs (168 atoms): 447 to 773 s each on 16 vCPUs (AMD EPYC, Intel Xeon)."]}